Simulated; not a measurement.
{"formula": "Rb3Pb2SnCl9", "space_group": "P-3m1", "property": "relaxed structure and formation energy", "method": {"name": "r²SCAN+rVV10", "program": "dft"}, "notes": ["A learned potential took the relaxation's first steps, and DFT finished it. No distortion of lower symmetry was looked for, except any that an order of spins or orbitals brings, so the crystal may be unstable against one.", "The values with spin–orbit coupling rest on a further run, with no atom moved. All the others leave it out. In our tests on four compounds of Pb, formation energies lay 0.12 eV per atom below measured enthalpies on average without the coupling, and 0.03 below with it.", "The hull is built from a list of measured and predicted phases of these elements, in the same method. Most of those were relaxed by a learned potential and then loosely by DFT, which in a few left the potential's cell as it was.", "Without spin–orbit coupling, which lowers free atoms of Tl, Pb, Bi and Po, the cohesive energy is too high.", "A label such as Rb1 counts that element's sites, in the structure's order.", "The formation energy is relative to bcc Rb, fcc Pb, grey Sn and Cl₂ molecules.", "Our list of phases has no other structure of this formula, so none was compared.", "Without spin–orbit coupling, the gap in r²SCAN+rVV10 of a compound of Pb, Bi or Po can be far wider than the real one, as it is in PbTe and Bi₂Te₃.", "With spin–orbit coupling a gap in r²SCAN+rVV10 is usually too narrow, so it needn't be nearer the real one than the gap without."], "caution": "Some of these results are doubtful; see the notes after them.", "structure": {"cell": {"a": 7.867, "c": 9.748}, "sites": [["Rb", "1a", 0, 0, 0], ["Rb", "2d", "1/3", "2/3", 0.2848], ["Pb", "2d", "1/3", "2/3", 0.8252], ["Sn", "1b", 0, 0, 0.5], ["Cl", "3e", 0.5, 0, 0], ["Cl", "6i", 0.1595, 0.8405, 0.6743]], "relaxed_in": "r²SCAN+rVV10", "before_relaxation": {"source": "a calculated one from the Alexandria database", "space_group": "P-3m1", "cell": {"a": 8.009, "c": 9.834}, "sites": [["Rb", "1a", 0, 0, 0], ["Rb", "2d", "1/3", "2/3", 0.332], ["Pb", "2d", "1/3", "2/3", 0.8304], ["Sn", "1b", 0, 0, 0.5], ["Cl", "3e", 0.5, 0, 0], ["Cl", "6i", 0.1645, 0.8355, 0.6643]]}}, "values": {"formation_energy_eV_per_atom": -1.691, "energy_above_hull_meV_per_atom": 87, "cohesive_energy_eV_per_atom": 3.29, "band_gap_eV": 1.77, "gap_is_direct": true, "least_direct_gap_eV": 1.77, "density_g_per_cm3": 3.52, "volume_Å3_per_atom": 34.83, "magnetic_order": "none", "formation_energy_with_spin_orbit_eV_per_atom": -1.65, "band_gap_with_spin_orbit_eV": 0.78, "least_direct_gap_with_spin_orbit_eV": 0.78, "dimensions_of_bonding": 3, "is_polar": false, "nearest_neighbours_Å": {"Sn–Cl": 2.76, "Pb–Cl": 2.79, "Rb–Cl": 3.59}, "neighbours": {"Rb1": "12 Cl (6 at 3.85 and 6 at 3.93 Å) [RbCl₁₂ cuboctahedron]", "Rb2": "9 Cl (3 at 3.59 and 6 at 3.96 Å) [3 more Cl at 4.47 Å]", "Pb": "6 Cl (3 at 2.79 and 3 at 2.84 Å) [PbCl₆ octahedron, angles 88 to 95°]", "Sn": "6 Cl at 2.76 Å [SnCl₆ octahedron, angles 86 to 94°]", "Cl1": "2 Pb at 2.84 Å (180° apart) and 4 Rb (2 at 3.59 and 2 at 3.93 Å)", "Cl2": "1 Sn at 2.76 Å, 1 Pb at 2.79 Å (Sn–Cl–Pb 174°) and 3 Rb (1 at 3.85 and 2 at 3.96 Å)"}, "lowest_mixture_of_other_formulas": [{"formula": "RbPb2Cl5", "space_group": "P2_1/c", "share_of_atoms": 0.533, "formation_energy_eV_per_atom": -1.698, "structure_is_by_analogy": true}, {"formula": "Rb3SnCl5", "space_group": "Pnma", "share_of_atoms": 0.3, "formation_energy_eV_per_atom": -1.968, "structure_is_by_analogy": true}, {"formula": "RbSnCl3", "space_group": "P2_1/c", "share_of_atoms": 0.167, "formation_energy_eV_per_atom": -1.691, "structure_is_by_analogy": true}], "energy_above_that_mixture_meV_per_atom": 87}, "notes_on_the_results": {"notes": ["The crystal's relaxation moved far from the starting structure.", "Through its 6 Cl, Pb shares corners with 3 Pb (Pb–Cl–Pb 180°) and 3 Sn. Through its 6 Cl, Sn shares corners with 6 Pb. That count leaves out Rb.", "No moments survive from a start with parallel spins.", "The band gap is direct, at A."], "on_the_method": {"known_error": "On compounds with a large volume per atom in our tests, it missed measured formation enthalpies by 0.06 eV per atom and volumes by 1.7% on average. Its competing phases and elements may have used any of our builds. Put on one zero, their energies agreed within 0.13 meV per atom in nine of ten, but about one magnetic run in fifty ended in another state."}}, "run_times": {"relaxation_and_ground_state": ["The learned potential PET-MAD, first guess at the structure, which DFT may not use (15 atoms): 8 s on 4 vCPUs (AMD EPYC).", "r²SCAN+rVV10 single point, 2 runs (15 atoms, 18 k-points): 13 s and 24 s (spin-polarised) on 4 vCPUs (Intel Xeon).", "r²SCAN+rVV10 relaxation (15 atoms, 18 k-points, 10 steps): 51 s on 4 vCPUs (Intel Xeon).", "r²SCAN+rVV10 relaxation (15 atoms, 100 k-points, 2 steps): 17 s on 16 vCPUs (Intel Xeon).", "r²SCAN+rVV10 single point with band energies (15 atoms, 18 k-points, bands at 44 k-points): 15 s on 16 vCPUs (Intel Xeon).", "r²SCAN+rVV10 single point with band energies (15 atoms, 18 k-points, bands at 11 k-points): 20 s on 4 vCPUs (Intel Xeon).", "r²SCAN+rVV10+SOC single point with band energies, 2 runs (15 atoms, 18 k-points): 18 s (bands at 8 k-points) and 21 s (with a search for the band edges over many further k-points) on 16 vCPUs (Intel Xeon).", "Together these used 27 vCPU-minutes."]}}